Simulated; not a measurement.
{"formula": "Ti5GaSb3", "space_group": "P6_3/mcm", "property": "Bader charges", "method": {"name": "r²SCAN, with Bader's analysis of the density", "program": "our DFT code", "known_error": "In our tests on over 100 crystals, our DFT code's and VASP's mean charges of an element differed by 0.01 e in the median, and by about 0.3 e at most, in perchlorates, where our DFT code's match a calculation with all the electrons."}, "notes": ["Sites are numbered by element in the order of the structure's list, and are given only where an element's atoms differ by 0.05 e or more.", "A Bader charge is not an oxidation state: in a salt it's usually smaller, and in an alloy it also counts how the atoms share the space.", "Our own script averages the atoms' charges, and gives any maximum of the density on a bond between two like atoms of a non-metal or metalloid to those atoms.", "Electrons between the atoms, as in an electride, count as an atom's unless the density has a maximum there.", "The values leave out spin–orbit coupling."], "structure": {"cell": {"a": 8.205, "c": 5.503}, "sites": [["Ti", "4d", "1/3", "2/3", 0], ["Ti", "6g", 0.2687, 0, 0.25], ["Ga", "2b", 0, 0, 0], ["Sb", "6g", 0.6114, 0, 0.25]], "relaxed_in": "r²SCAN", "starting_structure": "a calculated one from the Open Quantum Materials Database"}, "values": {"mean_charges_e": {"Ti": 1.09, "Ga": -1.02, "Sb": -1.48}, "charges_of_unlike_sites_e": {"Ti1": 0.97, "Ti2": 1.17}, "mean_basin_volumes_Å3": {"Ti": 11.8, "Ga": 18.8, "Sb": 27.5}}, "ground_state": {"method": "r²SCAN", "program": "our DFT code", "energy_above_hull_meV_per_atom": 0, "magnetic_order": "none"}, "run_times": {"this_property": ["Our DFT code, r²SCAN single point with Bader charges (18 atoms, 324 k-points): 47 s on 4 vCPUs (AMD EPYC)."]}}